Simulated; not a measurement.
{"fragment": "SiH2Cl2", "formula": "SiH2Cl2", "covered_by": "Br*, 12 in the cell, or 8.8 a nm²", "face": "C54-TiSi₂(111)", "about": "Part of a network of reactions for the thermal atomic layer deposition of TiSi2 on itself. The slab was cut from the crystal at rev-vdW-DF2's lattice (a = 4.805, b = 8.267, c = 8.541 Å), and is 6.9 Å thick, with its lowest 42% of atoms held and Si outermost. In rev-vdW-DF2 it had the lowest surface energy of 26 endings of 9 low-index faces that aren't polar, each in its smallest cell, at chemical potentials midway between those of the film's equilibria with its two neighbouring solids. In rev-vdW-DF2's tests of this slab with Cl, CO and an adatom, a finer k-mesh than the energies' moved an energy of adsorption by up to 0.01 eV (1.1%), a wider cell (where the site was the same) by 0.006 eV (0.5%), and more held layers by 0.04 eV (3.5%), where the percentages are of those energies' mean size. The film is taken to be this form of the crystal, though it may grow in another, or be amorphous.", "method": "Plane-wave PAW DFT in our DFT code. rev-vdW-DF2 made the structures and vibrations, from starts that learned potentials proposed, and r²SCAN+rVV10, optB88-vdW and RPBE are single points on those structures. optB88-vdW is close kin to rev-vdW-DF2, so their agreement shows little. RPBE has no dispersion, so it binds large fragments too weakly, to the slab and to each other. A star marks what is adsorbed. Energies are electronic, with no zero-point energy unless they say so. PET-MAD ran with D3 dispersion. The slab is Ti24Si48, with its lowest 30 atoms held, in a cell of 1.36 nm² by 27.5 Å, with a dipole correction. Its k-mesh is 2×2 shifted for structures and 3×3 for energies, which are extrapolated from a Gaussian smearing of 0.2 eV. Each energy had a search for lower electronic states. rev-vdW-DF2's also tested for a magnet, and the other methods have spin only where it found one. In a bond or a structure the slab's atoms are marked (s) and the layer's (l), and z is from the slab's highest atom under the layer alone. Atoms count as bonded within 1.22 times the sum of their covalent radii plus 0.1 Å, and hollows of different stacking aren't told apart. Wavenumbers are with the slab held still, so by the reduced mass the stretch of a bond to one of its atoms is too low, by up to about half where that atom is much the lighter. The layer is held still too, so the stretch of a heavy atom's bond to one of its light atoms can be several times too low. The layer's copies are spectators, and whatever the equation names is added to them. Every structure has that same count, which stay whole on the slab but are arranged anew, and its energy is taken against the layer alone, as its own search arranged it, which needn't be the lowest way. What is added can squeeze the spectators into the rest of a small cell, which can cost more than on a wide face at this coverage. Only a metal atom that is added, bare or in a complex, may bond to spectators, and not if one of its ligands is their like. Any other bond to one counts as another species, and so as another step. Whether such a layer would form, or last at a process's temperature, isn't tested here.", "the_layer_alone_in_rev-vdW-DF2": {"copies_by_their_bonds": {"Br to 1 Si and 1 Ti": 5, "Br to 1 Si": 4, "Br to 1 Si and 2 Ti": 2, "Br to 2 Si and 1 Ti": 1}, "it_rebuilds_the_face": "It moves atoms of the slab by up to about 1.8 Å."}, "known_errors": ["Against 9 binding energies of H, O and small molecules on Ru, Rh and Ir, derived from measurements, the mean absolute error was 0.33 eV (29% of the mean size) in rev-vdW-DF2, 0.49 (43%) in r²SCAN+rVV10, 0.33 (29%) in optB88-vdW and 0.29 (25%) in RPBE. In rev-vdW-DF2, all of them were too strong. RPBE's error is mostly that of NH₃ and two alkanes, which it binds too weakly or not at all. In rev-vdW-DF2, 7 differences between them of over 0.2 eV (0.61 on average) were 25% off, and 100% had the right sign. So rev-vdW-DF2 missed our pass mark (0.2 eV and 25%, with differences under 50% off and 85% right in sign). Trends between faces are barely tested. No measured case had a halogen, a precursor or a large ligand, or was on Mo or a compound.", "That check is of clean faces. Among spectators only two values were checked, water's binding among O on Ru and CO's barrier to burning among O on Rh (with 0.44 of a layer, against the measured 0.5), and the mean absolute error was 0.18 eV (20% of the mean size) in rev-vdW-DF2, 0.33 (37%) in r²SCAN+rVV10, 0.18 (21%) in optB88-vdW and 0.27 (30%) in RPBE. These are too few for a pass.", "A lower arrangement may exist. A fragment that is no step's reactant has seldom had such a start.", "Of 161 random states and tops on covered faces, a search twice as long from another seed found one lower by over 0.1 eV for 29 (18%), by 1.12 eV at most, and only a higher one for 25. It found one for 1 of the 2 that had none.", "In 14 random cases with no spin in the narrower cells, VASP's r²SCAN+rVV10 gave the saddles' heights over their two ends within 0.008 eV of this program's on average (1.0% of their mean size), and 0.04 eV at worst."], "search": "The learned potential PET-MAD relaxed 56 starts, and then 32 changes to the lowest. The starts brought the free molecule down onto the layer or into a hole in it, or took its poses from the clean face, so a lower form may lie behind a barrier. Some were set aside, as one of the slab's atoms left its site (4 starts). Another learned potential relaxed the lowest again. DFT relaxed 2 of the proposed structures.", "reaction": "SiH2Cl2(g) → SiH2Cl2*", "its_energy_eV": {"covered": {"rev-vdW-DF2": -0.3, "r²SCAN+rVV10": -0.32, "optB88-vdW": -0.41, "RPBE": 0.15, "range": "0.56 eV, 190% of their mean size (0.11 eV without RPBE)", "signs": "differ, but only by RPBE's"}, "clean": {"rev-vdW-DF2": -0.46, "r²SCAN+rVV10": -0.47, "optB88-vdW": -0.42, "RPBE": 0.35}}, "rise_from_the_clean_face_eV": {"rev-vdW-DF2": 0.16, "r²SCAN+rVV10": 0.15, "optB88-vdW": 0.0, "RPBE": -0.21, "range": "0.37 eV, 285% of their mean size (0.16 eV without RPBE)", "signs": "differ, but only by RPBE's"}, "in_rev-vdW-DF2": {"bonded": "it lies clear of the slab", "bonded_on_the_clean_face": "Si to 2 Si and 1 Ti; H to 1 Si and 1 Ti", "bonds_to_the_slab_Å": "none, and the nearest contact is 4.56 Å", "own_bonds_Å": {"Cl1–Si2": 2.05, "Si2–H3": 1.48, "Si2–H4": 1.48, "Si2–Cl5": 2.06}, "bader_charge_e": -0.01, "bader_charges_e": {"Cl1": -0.74, "Si2": 2.75, "H3": -0.63, "H4": -0.64, "Cl5": -0.74}, "work_function_eV": {"the_layer_alone": 5.26, "with_it": 5.53}, "wavenumbers_cm-1": "16 18 22 37 43 54 179 498 554 587 688 830 917 2197 2217", "to_the_nearest_spectators_Å": ["H3–Br(l) 3.05", "H4–Br(l) 3.10", "Si2–Br(l) 3.84"], "structure_Å": "Cl1 0.00 0.00 5.81; Si2 -0.28 -1.13 4.12; H3 0.83 -0.86 3.18; H4 -1.62 -0.81 3.56; Cl5 -0.26 -3.13 4.60; Br(l) 1.00 -0.14 0.22; Br(l) -2.44 -0.16 0.64; Br(l) -1.07 -3.08 0.90"}, "notes": ["SiH2Cl2* is bound differently on the clean face (Si to 2 Si and 1 Ti; H to 1 Si and 1 Ti), so the two faces' values are of unlike states."], "doubts": ["Some of these results are doubtful; see the notes after them."], "notes_on_the_results": {"doubts": ["SiH2Cl2*, with the layer, moves an atom of the slab by about 2.15 Å, so it doesn't simply lie on the face as that was cut.", "In rev-vdW-DF2 2 of 5 starts of SiH2Cl2* on the clean face didn't stay as they were. The lowest of those became SiHCl2* + H*, 0.19 eV below the given state, which may be short-lived.", "The layer itself may not last. In rev-vdW-DF2 a structure of it in which one of the slab's atoms left its site lay 0.65 eV lower, and was set aside."]}, "run_times": ["a search for a fragment's layers with the learned potential PET-MAD (96 atoms): 2,700 s on 16 vCPUs (AMD EPYC).", "anneals by molecular dynamics, and relaxations with a learned potential, and not DFT (84 atoms): 110 s on one shared H100.", "relaxations with a learned potential, and not DFT, 2 runs (84 to 89 atoms): 1 to 3 s each on one shared H100.", "rev-vdW-DF2 relaxation of a slab in our DFT code, 7 runs (84 to 89 atoms): 75 to 301 s each on 16 vCPUs (AMD EPYC, Intel Xeon).", "rev-vdW-DF2 single point on a slab in our DFT code, with a search for lower electronic states, 6 runs (84 to 89 atoms): 39 to 872 s each on 16 vCPUs (AMD EPYC, Intel Xeon).", "a search for a fragment's poses with the learned potential PET-MAD (77 atoms): 497 s on 16 vCPUs (AMD EPYC).", "a search for a fragment's poses among spectators with the learned potential PET-MAD (89 atoms): 337 s on 16 vCPUs (AMD EPYC).", "r²SCAN+rVV10 single point on a slab in our DFT code, with a search for lower electronic states, 3 runs (84 to 89 atoms): 107 to 465 s each on 16 vCPUs (AMD EPYC, Intel Xeon).", "optB88-vdW single point on a slab in our DFT code, with a search for lower electronic states, 3 runs (84 to 89 atoms): 42 to 57 s each on 16 vCPUs (AMD EPYC, Intel Xeon).", "RPBE single point on a slab in our DFT code, with a search for lower electronic states, 3 runs (84 to 89 atoms): 31 to 51 s each on 16 vCPUs (AMD EPYC, Intel Xeon).", "rev-vdW-DF2 force constants of an adsorbate by finite differences in our DFT code (89 atoms): 594 s on 16 vCPUs (Intel Xeon)."]}